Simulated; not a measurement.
{"formula": "C12H17NO5S", "space_group": "P-1", "property": "relaxed structure and formation energy", "method": {"name": "r²SCAN+rVV10", "program": "dft", "known_error": "On molecular and organic crystals with hydrogen in our tests, none with a Hubbard U, it put 14 formation energies 0.1 eV per atom below their measured enthalpies, and made volumes 5% too small, on average. Its competing phases and elements may have used any of our builds. Put on one zero, their energies agreed within 0.13 meV per atom in nine of ten, but about one magnetic run in fifty ended in another state."}, "notes": ["The hull is built from a list of measured and predicted phases of these elements, in the same method. Most of those were relaxed by a learned potential and then loosely by DFT, which in a few left the potential's cell as it was.", "The formation energy leaves out zero-point energy, which matters with so much hydrogen, and in our tests those of compounds rich in N–H bonds lay 0.06 to 0.19 eV per atom below their measured enthalpies.", "The cohesive energy is relative to free atoms, and not to free molecules.", "An organic compound can lie far above the hull and still keep, since its bonds change only over high barriers.", "The groups are judged by their atoms' distances, and leave out bonds to metals.", "A label such as C1 counts that element's sites, in the structure's order.", "The formation energy is relative to graphite, H₂ molecules, O₂ molecules, N₂ molecules and orthorhombic S₈.", "Our list of phases has no other structure of this formula, so none was compared.", "In a crystal of molecules, the gap in r²SCAN+rVV10 was typically 35 to 45% narrower than by G₀W₀ in our tests."], "values": {"formation_energy_eV_per_atom": -0.34, "energy_above_hull_meV_per_atom": 191, "cohesive_energy_eV_per_atom": 4.63, "band_gap_eV": 4.16, "gap_is_direct": false, "least_direct_gap_eV": 4.18, "density_g_per_cm3": 1.52, "volume_Å3_per_atom": 8.69, "magnetic_order": "none", "covalent_groups_of_non_metals_per_formula_unit": {"C12H17NO5S": 1}, "dimensions_of_bonding": 0, "is_polar": false, "nearest_neighbours_Å": {"H–O": 1.01, "H–N": 1.02, "C–H": 1.08, "C–O": 1.21, "C–C": 1.38, "O–S": 1.45}, "neighbours": {"C1, C3, C5 and C6": "1 H at 1.08 to 1.09 Å and 2 C at 1.38 to 1.39 Å (C–C–C 119 to 121°)", "C2": "3 H at 1.09 Å and 1 C at 1.50 Å", "C4": "2 H at 1.09 Å (108° apart), 1 O at 1.45 Å and 1 C at 1.50 Å (O–C–C 107°)", "C7": "2 C at 1.39 Å (121° apart) and 1 S at 1.76 Å", "C8": "3 C (2 at 1.39 and 1 at 1.51 Å)", "C9": "3 H at 1.09 Å and 1 S at 1.77 Å", "C10": "1 H at 1.10 Å, 1 N at 1.45 Å and 2 C at 1.52 and 1.56 Å", "C11": "2 O at 1.21 and 1.34 Å (124° apart) and 1 C at 1.52 Å", "C12": "1 H at 1.10 Å, 1 O at 1.40 Å and 2 C at 1.51 and 1.56 Å", "H1, H2, H3, H4, H5, H6, H7, H9, H10, H12, H14, H15, H16 and H17": "1 C at 1.08 to 1.10 Å", "H8": "1 N at 1.02 Å, facing 1 O at 2.76 Å (N–H···O 121°, beyond van der Waals contact)", "H11": "1 O at 1.01 Å, facing 1 N at 1.71 Å (O–H···N 175°)", "H13": "1 N at 1.02 Å, facing 1 O at 2.03 Å (N–H···O 155°)", "O1": "2 C at 1.34 and 1.45 Å (117° apart)", "O2 and O5": "1 S at 1.45 Å", "O3": "1 H at 1.01 Å and 1 C at 1.40 Å", "O4": "1 C at 1.21 Å", "N": "2 H at 1.02 Å (106° apart) and 1 C at 1.45 Å", "S": "2 O at 1.45 Å (119° apart) and 2 C at 1.76 and 1.77 Å"}, "lowest_mixture_of_other_formulas": [{"formula": "H2O", "space_group": "R-3", "share_of_atoms": 0.417, "formation_energy_eV_per_atom": -1.067, "structure_is_from": "the Materials Project"}, {"formula": "C", "share_of_atoms": 0.312}, {"formula": "(NH4)2S", "space_group": "Fm-3m", "share_of_atoms": 0.115, "formation_energy_eV_per_atom": -0.377, "structure_is_from": "OQMD"}, {"formula": "CH4", "space_group": "I-43m", "share_of_atoms": 0.104, "formation_energy_eV_per_atom": -0.258, "structure_is_from": "the Materials Project"}, {"formula": "(NH4)2S5", "space_group": "P2_1/c", "share_of_atoms": 0.052, "formation_energy_eV_per_atom": -0.3, "structure_is_from": "the Materials Project"}], "energy_above_that_mixture_meV_per_atom": 191}, "structure": {"cell": {"a": 4.669, "b": 11.046, "c": 12.382, "alpha": 95.28, "beta": 99.64, "gamma": 92.25}, "sites": [["C", "2i", 0.0423, 0.1915, 0.2549], ["C", "2i", 0.025, 0.527, 0.2448], ["C", "2i", 0.0529, 0.0325, 0.6683], ["C", "2i", 0.1359, 0.5481, 0.1405], ["C", "2i", 0.1619, 0.049, 0.3908], ["C", "2i", 0.1746, 0.8906, 0.803], ["C", "2i", 0.2072, 0.161, 0.3518], ["C", "2i", 0.2247, 0.0028, 0.7645], ["C", "2i", 0.2474, 0.3578, 0.5119], ["C", "2i", 0.3194, 0.2044, 0.8782], ["C", "2i", 0.4514, 0.6924, 0.0814], ["C", "2i", 0.4601, 0.0942, 0.8241], ["H", "2i", 0.0363, 0.4294, 0.9243], ["H", "2i", 0.0581, 0.39, 0.7204], ["H", "2i", 0.0814, 0.2791, 0.2257], ["H", "2i", 0.0888, 0.1197, 0.6375], ["H", "2i", 0.1525, 0.543, 0.7724], ["H", "2i", 0.0824, 0.3993, 0.4562], ["H", "2i", 0.1413, 0.2983, 0.5601], ["H", "2i", 0.1502, 0.2365, 0.0193], ["H", "2i", 0.1628, 0.2382, 0.8133], ["H", "2i", 0.1981, 0.4974, 0.3056], ["H", "2i", 0.1598, 0.9116, 0.0779], ["H", "2i", 0.2424, 0.4695, 0.1083], ["H", "2i", 0.2919, 0.1042, 1.007], ["H", "2i", 0.2894, 0.026, 0.4666], ["H", "2i", 0.3059, 0.8668, 0.8778], ["H", "2i", 0.3942, 0.4266, 0.5645], ["H", "2i", 0.4223, 0.8709, 0.2373], ["O", "2i", 0.3516, 0.6498, 0.1663], ["O", "2i", 0.3413, 0.7942, 0.492], ["O", "2i", 0.3522, 0.9595, 0.096], ["O", "2i", 0.371, 0.6534, 0.9858], ["O", "2i", 0.4233, 0.6511, 0.6378], ["N", "2i", 0.1711, 0.165, 0.964], ["S", "2i", 0.4598, 0.2693, 0.433]], "relaxed_in": "r²SCAN+rVV10", "before_relaxation": {"source": "a measured one from the Crystallography Open Database", "space_group": "P-1", "cell": {"a": 4.812, "b": 11.382, "c": 12.637, "alpha": 94.95, "beta": 100.53, "gamma": 94.3}, "sites": [["C", "2i", 0.038, 0.1896, 0.2618], ["C", "2i", 0.0405, 0.531, 0.2433], ["C", "2i", 0.0503, 0.0293, 0.6675], ["C", "2i", 0.1378, 0.5547, 0.1424], ["C", "2i", 0.1603, 0.051, 0.3907], ["C", "2i", 0.1744, 0.8914, 0.7961], ["C", "2i", 0.203, 0.1614, 0.3552], ["C", "2i", 0.223, 0.002, 0.7609], ["C", "2i", 0.2543, 0.3513, 0.5121], ["C", "2i", 0.3284, 0.1981, 0.8744], ["C", "2i", 0.4449, 0.6998, 0.0853], ["C", "2i", 0.4566, 0.0935, 0.8205], ["H", "2i", 0.0212, 0.4296, 0.9121], ["H", "2i", 0.0398, 0.4006, 0.7295], ["H", "2i", 0.0697, 0.2634, 0.2377], ["H", "2i", 0.0782, 0.1037, 0.6439], ["H", "2i", 0.1006, 0.5355, 0.7711], ["H", "2i", 0.112, 0.386, 0.4643], ["H", "2i", 0.1644, 0.3006, 0.5553], ["H", "2i", 0.1819, 0.2184, 0.007], ["H", "2i", 0.186, 0.2257, 0.8186], ["H", "2i", 0.1986, 0.5138, 0.296], ["H", "2i", 0.2045, 0.9207, 0.0865], ["H", "2i", 0.2228, 0.4867, 0.1148], ["H", "2i", 0.2734, 0.1008, 0.9888], ["H", "2i", 0.2735, 0.0315, 0.4535], ["H", "2i", 0.2859, 0.8718, 0.8592], ["H", "2i", 0.3767, 0.4128, 0.5585], ["H", "2i", 0.4342, 0.8766, 0.2314], ["O", "2i", 0.3457, 0.6573, 0.1672], ["O", "2i", 0.3528, 0.792, 0.4919], ["O", "2i", 0.36, 0.9592, 0.1005], ["O", "2i", 0.3671, 0.6609, 0.9925], ["O", "2i", 0.4319, 0.6538, 0.6322], ["N", "2i", 0.1829, 0.1579, 0.9576], ["S", "2i", 0.4549, 0.2681, 0.436]]}}, "measured": ["Measured at an unlisted temperature: a = 4.812 Å, b = 11.382 Å, c = 12.637 Å, α = 94.95°, β = 100.53° and γ = 94.30° (Hu et al., Acta Crystallographica E, 2011; COD 2229130). The relaxed volume is 7.3% smaller. In the measured cell, the relaxed fractional coordinates put every atom but H within 0.14 Å of its measured place, and every H within 0.32 Å. A measured place of H is often rough, above all where it was found with X-rays, which hardly see H and put it too near the atom that it is bonded to."], "notes_on_the_results": {"notes": ["DFT reaches this structure both by itself and after a learned potential has taken the relaxation's first steps. No distortion of lower symmetry was looked for, except any that an order of spins or orbitals brings, so the crystal may be unstable against one.", "Its volume ends 7% smaller than in the measured structure from which it began. The calculation leaves out thermal and zero-point expansion.", "The strongest bonds, judged by their lengths, form separate C₁₂H₁₇O₅NS groups, and the shortest contact between those is H–N at 1.71 Å. Between atoms other than H it is O–N at 2.71 Å.", "No moments survive from a start with parallel spins.", "The band gap is indirect, from the zone-boundary point k = (0.5, −0.5, 0) to the zone-boundary point k = (0.5, 0, 0). At their nearest, the two edges' k-points lie 0.29 Å⁻¹ apart. The least direct gap lies at a point near k = (0.45, 0.12, 0.17). Here k is in the reciprocal axes of the conventional cell."]}, "run_times": {"relaxation_and_ground_state": ["The learned potential PET-MAD, first guess at the structure, which DFT may not use (72 atoms): 87 s on 4 vCPUs (AMD EPYC).", "r²SCAN+rVV10 single point, 2 runs (72 atoms, 16 k-points, spin-polarised): 11 to 13 s each on 16 vCPUs (AMD EPYC).", "r²SCAN+rVV10 relaxation, 4 runs (72 atoms): from 15 s (12 k-points, 7 steps) to 74 s (16 k-points, 13 steps) on 16 vCPUs, summing to 2.2 min.", "r²SCAN+rVV10 single point with band energies, 3 runs (72 atoms, 16 k-points): from 9 s (bands at 15 k-points) to 19 s (bands at 75 k-points) on 16 vCPUs (AMD EPYC), summing to 40 s.", "Together these used 59 vCPU-minutes."]}}